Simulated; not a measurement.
{"fragment": "HCl", "formula": "HCl", "covered_by": "Cl*, 8 in the cell, or 5.2 a nm²", "face": "TaSi₂(10-12)", "about": "Part of a network of reactions for the thermal atomic layer deposition of TaSi2 on itself. The slab was cut from the crystal at rev-vdW-DF2's lattice (a = 4.800, c = 6.586 Å), and is 7.6 Å thick, with its lowest 52% of atoms held and Si outermost. In rev-vdW-DF2 it had the lowest surface energy of 24 endings of 6 low-index faces that aren't polar, each in its smallest cell, at chemical potentials midway between those of the film's equilibria with its two neighbouring solids. In rev-vdW-DF2's tests of this slab with Cl, CO and an adatom, a finer k-mesh than the energies' moved an energy of adsorption by up to 0.009 eV (0.6%), a wider cell (where the site was the same) by 0.01 eV (0.7%), and more held layers by 0.06 eV (3.8%), where the percentages are of those energies' mean size.", "method": "Plane-wave PAW DFT in our DFT code. rev-vdW-DF2 made the structures and vibrations, from starts that learned potentials proposed, and r²SCAN+rVV10, optB88-vdW and RPBE are single points on those structures. optB88-vdW is close kin to rev-vdW-DF2, so their agreement shows little. RPBE has no dispersion, so it binds large fragments too weakly, to the slab and to each other. A star marks what is adsorbed. Energies are electronic, with no zero-point energy unless they say so. PET-MAD ran with D3 dispersion. The slab is Ta27Si60, with its lowest 45 atoms held, in a cell of 1.53 nm² by 25 Å, with a dipole correction. Its k-mesh is 2×2 shifted for structures and 3×3 shifted for energies, which are extrapolated from a Gaussian smearing of 0.2 eV. Each energy had a search for lower electronic states. rev-vdW-DF2's also tested for a magnet, and the other methods have spin only where it found one. In a bond or a structure the slab's atoms are marked (s) and the layer's (l), and z is from the slab's highest atom under the layer alone. Atoms count as bonded within 1.22 times the sum of their covalent radii plus 0.1 Å, and hollows of different stacking aren't told apart. Wavenumbers are with the slab held still, so by the reduced mass the stretch of a bond to one of its atoms is too low, by up to about half where that atom is much the lighter. The layer is held still too, so the stretch of a heavy atom's bond to one of its light atoms can be several times too low. The layer's copies are spectators, and whatever the equation names is added to them. Every structure has that same count, which stay whole on the slab but are arranged anew, and its energy is taken against the layer alone, as its own search arranged it, which needn't be the lowest way. What is added can squeeze the spectators into the rest of a small cell, which can cost more than on a wide face at this coverage. Only a metal atom that is added, bare or in a complex, may bond to spectators, and not if one of its ligands is their like. Any other bond to one counts as another species, and so as another step. Whether such a layer would form, or last at a process's temperature, isn't tested here.", "the_layer_alone_in_rev-vdW-DF2": {"copies_by_their_bonds": {"Cl to 1 Si and 1 Ta": 6, "Cl to 1 Si": 2}}, "known_errors": ["Against 9 binding energies of H, O and small molecules on Ru, Rh and Ir, derived from measurements, the mean absolute error was 0.33 eV (29% of the mean size) in rev-vdW-DF2, 0.49 (43%) in r²SCAN+rVV10, 0.33 (29%) in optB88-vdW and 0.29 (25%) in RPBE. In rev-vdW-DF2, all of them were too strong. RPBE's error is mostly that of NH₃ and two alkanes, which it binds too weakly or not at all. In rev-vdW-DF2, 7 differences between them of over 0.2 eV (0.61 on average) were 25% off, and 100% had the right sign. So rev-vdW-DF2 missed our pass mark (0.2 eV and 25%, with differences under 50% off and 85% right in sign). Trends between faces are barely tested. No measured case had a halogen, a precursor or a large ligand, or was on Mo or a compound.", "That check is of clean faces. Among spectators only two values were checked, water's binding among O on Ru and CO's barrier to burning among O on Rh (with 0.44 of a layer, against the measured 0.5), and the mean absolute error was 0.18 eV (20% of the mean size) in rev-vdW-DF2, 0.33 (37%) in r²SCAN+rVV10, 0.18 (21%) in optB88-vdW and 0.27 (30%) in RPBE. These are too few for a pass.", "A lower arrangement may exist. A fragment that is no step's reactant has seldom had such a start.", "Of 161 random states and tops on covered faces, a search twice as long from another seed found one lower by over 0.1 eV for 29 (18%), by 1.12 eV at most, and only a higher one for 25. It found one for 1 of the 2 that had none.", "In 14 random cases with no spin in the narrower cells, VASP's r²SCAN+rVV10 gave the saddles' heights over their two ends within 0.008 eV of this program's on average (1.0% of their mean size), and 0.04 eV at worst."], "search": "The learned potential PET-MAD relaxed 62 starts, and then 32 changes to the lowest. Some were set aside, as it broke up (6 starts). Another learned potential relaxed the lowest again. DFT relaxed 5 of the proposed structures.", "reaction": "HCl(g) → HCl*", "its_energy_eV": {"covered": {"rev-vdW-DF2": -0.34, "r²SCAN+rVV10": -0.34, "optB88-vdW": -0.38, "RPBE": -0.01, "range": "0.37 eV, 138% of their mean size (0.04 eV without RPBE)", "signs": "too near zero to tell"}, "clean": {"rev-vdW-DF2": -0.24, "r²SCAN+rVV10": -0.24, "optB88-vdW": -0.28, "RPBE": 0.01}}, "rise_from_the_clean_face_eV": {"rev-vdW-DF2": -0.1, "r²SCAN+rVV10": -0.1, "optB88-vdW": -0.11, "RPBE": -0.03, "range": "0.08 eV, of values near zero (0.01 eV without RPBE)", "signs": "too near zero to tell"}, "in_rev-vdW-DF2": {"bonded": "no bond to the slab", "bonded_on_the_clean_face": "no bond to the slab", "bonds_to_the_slab_Å": "none, and the nearest contact is 3.31 Å", "own_bonds_Å": {"Cl1–H2": 1.31}, "bader_charge_e": -0.02, "bader_charges_e": {"Cl1": -0.34, "H2": 0.32}, "work_function_eV": {"the_layer_alone": 4.99, "with_it": 5.05}, "wavenumbers_cm-1": "25 62 75 351 438 2528", "to_the_nearest_spectators_Å": ["H2–Cl(l) 2.25", "Cl1–Cl(l) 4.12", "Cl1–Cl(l) 4.13"], "structure_Å": "Cl1 0.00 0.00 2.80; H2 -0.91 -0.91 2.54; Cl(l) -2.42 -2.51 2.07; Cl(l) -2.67 2.82 1.41; Cl(l) 1.86 -3.24 1.03"}, "run_times": ["a search for a fragment's layers with the learned potential PET-MAD (108 atoms): 3,490 s on 16 vCPUs (AMD EPYC).", "anneals by molecular dynamics, and relaxations with a learned potential, and not DFT (95 atoms): 142 s on one shared H100.", "relaxations with a learned potential, and not DFT, 2 runs (95 to 97 atoms): 2 s each on one shared H100.", "rev-vdW-DF2 relaxation of a slab in our DFT code, 9 runs (95 to 97 atoms): 127 to 547 s each on 16 vCPUs (AMD EPYC, Intel Xeon).", "rev-vdW-DF2 single point on a slab in our DFT code, with a search for lower electronic states, 3 runs (95 to 97 atoms): 34 to 480 s each on 16 vCPUs (AMD EPYC).", "a search for a fragment's poses with the learned potential PET-MAD (89 atoms): 160 s on 16 vCPUs (AMD EPYC).", "a search for a fragment's poses among spectators with the learned potential PET-MAD (97 atoms): 252 s on 16 vCPUs (AMD EPYC).", "r²SCAN+rVV10 single point on a slab in our DFT code, with a search for lower electronic states, 2 runs (95 to 97 atoms): 240 to 285 s each on 16 vCPUs (AMD EPYC).", "optB88-vdW single point on a slab in our DFT code, with a search for lower electronic states, 2 runs (95 to 97 atoms): 80 to 96 s each on 16 vCPUs (AMD EPYC).", "RPBE single point on a slab in our DFT code, with a search for lower electronic states, 2 runs (95 to 97 atoms): 75 to 86 s each on 16 vCPUs (AMD EPYC, Intel Xeon).", "rev-vdW-DF2 force constants of an adsorbate by finite differences in our DFT code (97 atoms): 249 s on 16 vCPUs (AMD EPYC)."]}